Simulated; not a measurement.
{"property": "core-level binding energies and their shifts (XPS)", "surface": "bare NiSi(010), in the setting Pnma, whose b is the shortest axis", "species": "SiMe3(NMe2) ((dimethylamino)trimethylsilane), adsorbed whole. Its N is bonded to 1 Si of the surface.", "structure_from": "r²SCAN+rVV10 in our DFT code relaxed it, after a search with a learned potential. It's the lowest structure found in which the adsorbate stays whole, and its reactions, which may lead lower, weren't searched for. In that functional it lies at -1.55 eV from the clean slab and the free adsorbate.", "series": ["Core levels after adsorption of trimethylsilyl compounds, Me3SiX, on bare NiSi(010), in the setting Pnma, whose b is the shortest axis, changing the group X", "Core levels after adsorption of SiMe3(NMe2) on bare silicides and aluminides, changing the compound"], "slab": "The slab was cut from the bulk crystal, with 5 atomic layers. The lowest 2 are held at the bulk's places. Here its cell has 40 Ni, 41 Si, 5 C, 15 H and N in all, on 1.13 nm², which makes 0.89 of the added species per nm². This five-layer slab takes a (1×2) distortion of up to 0.5 Å, which is calculated and not a measured one, and an adsorbate can change it. The clean face is metastable, as a rearranged form of a slab of 80 atoms lies about 0.1 eV lower in r²SCAN+rVV10.", "definition": "A binding energy is the energy that takes one electron out of that atom's core shell, with the other electrons relaxed and the nuclei held, as in the main line of an X-ray photoelectron spectrum (XPS). It counts from the Fermi level. For a shift from a gas, the clean face's work function is added. A shift is this line less the other, so that a positive one is a higher binding energy. Its initial-state part is the change in the depth of the shell's Kohn–Sham level without a hole, and its final-state part is the rest, which is negative where the hole is better screened. Satellites, multiplets and vibrations are left out.", "method": "Plane-wave PAW DFT in VASP 6.6.1, in r²SCAN, RPBE and PBEsol, all on that one structure, with a cutoff of 450 eV, real-space projectors, Gaussian smearing of 0.15 eV, a shifted 3×3 mesh, and the Coulomb kernel cut off across the vacuum. The PAW files are Ni, Si_GW, C, H and N_GW. Each energy is the difference of two self-consistent total energies, with and without the hole (ΔSCF). The hole is spherical and has no spin, and the rest of the core is frozen. The runs have no spin. The electron goes to the Fermi level. Our own classical correction, for a charge and its mirror image with the calculated dipole, takes out the repulsion of the hole's periodic images. Charges are Bader's, from critic2, and count the hole's own. They're only a rough guide to a shift, since a hole makes its atom's basin swell, and the border between two atoms of one element moves easily. So a species' gain of Bader electrons overstates what the hole draws from the slab, most of all where its atom is bonded to the surface. A bond here is a distance within about 0.4 Å of the sum of two covalent radii.", "scale": "The calculation gives only differences, so each functional is made to match one measured line of each element, which no shift depends on: Si 2p3/2 at 107.1 eV in SiH4 gas (our estimate from the 107.3 eV that Ozaki et al., 2016 give for Si 2p, which we take for the doublet's centre); N 1s at 405.52 eV in NH3 gas (as given by Jana and Herbert, 2023); C 1s at 290.84 eV in CH4 gas (as given by Wang and Chong, 2025); Ni 2p3/2 at 852.8 eV from the Fermi level in NiAl (as given by Hsu et al., 1988).", "known_errors": "Our lab check was on faces of metals, clean and with atoms or small molecules. r²SCAN missed 19 measured shifts of the substrate's own top atoms by 0.07 eV on average, or 20% of their mean size (RPBE by 0.06 eV and PBEsol by 0.06 eV), and by 0.1 at most, and had the right sign in 15 of the 15 of 0.2 eV or more. It missed 34 binding energies by 0.20 eV on average, or 0.05% (RPBE by 0.26 eV and PBEsol by 0.27 eV), and by 0.7 at most. In a change of those from one species or surface to another it missed by 0.29 eV, or 23% of the changes' mean size. That met our own marks. It had no case like this one, with such a species on this sort of substrate, so these values' errors may be larger. The scale of Ni is set in a metallic crystal, and carries over to other materials less well. On such scales r²SCAN's binding energies of gases were off from measurements by -0.1 to +0.1 eV for Sn, -1.2 to -0.3 eV for Ti, -1.1 to -0.3 eV for Cr, +0.3 to +0.4 eV for Fe and +0.2 to +0.9 eV for Co (at most 0.3%), and no other element was tested. A distance between such a line and another element's has that error too, and shifts between like compounds should be surer. On the molecules by which we chose the PAW files, r²SCAN's shifts differed on average from those of all-electron PySCF, whose whole core relaxes, by 0.18 eV for Si (7%; 6 molecules; 0.11 eV in the final-state part alone), 0.04 eV for N (1%; 8 molecules; 0.02 eV in the final-state part alone), 0.05 eV for C (1%; 10 molecules; 0.03 eV in the final-state part alone) and 0.08 eV for Ni (8%; 3 molecules; 0.23 eV in the final-state part alone). In tests on Al, Cu or Ru, a line moved by 0.02 eV on average and 0.07 at most with the holes twice as far apart, at the same coverage (6 holes, in PBEsol); by 0.01 eV on average and 0.02 at most with a finer k-mesh (6 holes, in PBEsol); by 0.04 eV on average and 0.14 at most with a cutoff of 600 eV and exact projectors (6 holes, in r²SCAN). At the top of a tall species the holes' distance moved one by 0.11 eV. No thicker slab of a metal was tested. No shift of a surface species from a free molecule was checked against measurements, and such a one also has the error of the face's vacuum level. The lines are for this coverage, and include the field of the species in the other cells. In three PBEsol tests outside metals, a quarter of the coverage moved a line by 0.14 to 0.37 eV, or 14 to 27% of the species' change to the vacuum level. A line also depends on its structure: bonds 0.02 Å shorter moved one molecule's Hf 4f by 0.22 eV.", "substrate": {"about": "Its own lines are of a hole in a supercell of 96 atoms of the bulk crystal, at the slab's calculated lattice. The scales' crystals have lattices of their own, so even a pure metal's line can differ a little from the one that sets its scale.", "binding_energy_eV": {"Ni 2p3/2": {"r²SCAN": 853.74, "RPBE": 853.68, "PBEsol": 853.66}, "Si 2p3/2": {"r²SCAN": 99.57, "RPBE": 99.68, "PBEsol": 99.77}}, "clean_face's_work_function_eV": {"r²SCAN": 4.72, "RPBE": 4.54, "PBEsol": 4.73}, "work_function_with_the_species_in_r²SCAN_eV": 3.25}, "lines": [{"line": "Si 2p3/2", "atom": "Si1", "which_is": "Si in SiMe3(NMe2), bonded to 3 C and N", "atoms_like_it_with_itself": 1, "bond_lengths_ang": {"C": [1.85, 1.85, 1.87], "N": [1.87]}, "height_over_the_clean_face's_outermost_heavy_atom_ang": 3.3, "doubt": "With a hole in every cell the work function is under 2 eV, so the species probably draws too many electrons. In one such test, putting the holes twice as far apart cut those by 30%, and the line by 0.11 eV.", "binding_energy_eV": {"r²SCAN": 101.76, "RPBE": 101.71, "PBEsol": 101.66}, "shifts": [{"from": "the substrate's own line", "eV": {"r²SCAN": 2.2, "RPBE": 2.04, "PBEsol": 1.89}, "initial-state_part_in_r²SCAN_eV": 0.44, "final-state_part_in_r²SCAN_eV": 1.76}, {"from": "free SiMe3(NMe2)'s Si bonded to N and 3 C", "eV": {"r²SCAN": 0.63, "RPBE": 0.47, "PBEsol": 0.53}, "initial-state_part_in_r²SCAN_eV": 2.33, "final-state_part_in_r²SCAN_eV": -1.7}], "in_r²SCAN": {"bader_charge_without_and_with_the_hole_e": [2.83, 2.0], "species'_gain_of_bader_electrons_with_the_hole": 0.38, "correction_for_the_hole's_images_already_included_eV": -0.12}}, {"line": "N 1s", "atom": "N2", "which_is": "N in SiMe3(NMe2), bonded to 2 C and Si, and to Si of the surface", "atoms_like_it_with_itself": 1, "bond_lengths_ang": {"C": [1.49, 1.49], "Si": [1.87], "surface Si": [2.02]}, "height_over_the_clean_face's_outermost_heavy_atom_ang": 2.1, "binding_energy_eV": {"r²SCAN": 400.31, "RPBE": 400.28, "PBEsol": 400.37}, "shifts": [{"from": "free SiMe3(NMe2)'s N bonded to 2 C and Si", "eV": {"r²SCAN": 1.3, "RPBE": 1.12, "PBEsol": 1.22}, "initial-state_part_in_r²SCAN_eV": 3.82, "final-state_part_in_r²SCAN_eV": -2.52}], "in_r²SCAN": {"bader_charge_without_and_with_the_hole_e": [-1.58, -1.37], "species'_gain_of_bader_electrons_with_the_hole": 0.36, "correction_for_the_hole's_images_already_included_eV": -0.04}}, {"line": "C 1s", "atom": "C3", "which_is": "C in SiMe3(NMe2), bonded to 3 H and N", "atoms_like_it_with_itself": 2, "bond_lengths_ang": {"H": [1.09, 1.09, 1.09], "N": [1.49]}, "height_over_the_clean_face's_outermost_heavy_atom_ang": 2.4, "binding_energy_eV": {"r²SCAN": 285.95, "RPBE": 285.89, "PBEsol": 285.85}, "shifts": [{"from": "free SiMe3(NMe2)'s C bonded to 3 H and N", "eV": {"r²SCAN": -0.5, "RPBE": -0.65, "PBEsol": -0.56}, "initial-state_part_in_r²SCAN_eV": 1.92, "final-state_part_in_r²SCAN_eV": -2.42}], "in_r²SCAN": {"bader_charge_without_and_with_the_hole_e": [0.25, -0.83], "species'_gain_of_bader_electrons_with_the_hole": 0.39, "range_of_the_like_atoms'_initial-state_shifts_from_this_one_eV": [0.0, 0.1], "correction_for_the_hole's_images_already_included_eV": -0.04}}, {"line": "C 1s", "atom": "C4", "which_is": "C in SiMe3(NMe2), bonded to 3 H and Si", "atoms_like_it_with_itself": 3, "bond_lengths_ang": {"H": [1.09, 1.1, 1.1], "Si": [1.85]}, "height_over_the_clean_face's_outermost_heavy_atom_ang": 2.7, "binding_energy_eV": {"r²SCAN": 284.5, "RPBE": 284.51, "PBEsol": 284.47}, "shifts": [{"from": "free SiMe3(NMe2)'s C bonded to 3 H and Si (the one at 289.62 eV in r²SCAN, 1.88 Å from its heavy neighbour)", "eV": {"r²SCAN": -0.4, "RPBE": -0.56, "PBEsol": -0.48}, "initial-state_part_in_r²SCAN_eV": 1.82, "final-state_part_in_r²SCAN_eV": -2.22}], "in_r²SCAN": {"bader_charge_without_and_with_the_hole_e": [-0.82, -1.46], "species'_gain_of_bader_electrons_with_the_hole": 0.36, "range_of_the_like_atoms'_initial-state_shifts_from_this_one_eV": [-0.15, 0.17], "correction_for_the_hole's_images_already_included_eV": -0.06}}, {"line": "Si 2p3/2", "atom": "Si5", "which_is": "surface Si bonded to 4 Ni and Si, and to N of the species", "atoms_like_it_with_itself": 1, "bond_lengths_ang": {"Ni": [2.26, 2.39, 2.39, 2.42], "Si": [2.5], "species N": [2.02]}, "height_over_the_clean_face's_outermost_heavy_atom_ang": 0.2, "binding_energy_eV": {"r²SCAN": 99.89, "RPBE": 99.95, "PBEsol": 100.06}, "shifts": [{"from": "the substrate's own line", "eV": {"r²SCAN": 0.32, "RPBE": 0.27, "PBEsol": 0.29}, "initial-state_part_in_r²SCAN_eV": 0.29, "final-state_part_in_r²SCAN_eV": 0.03}], "in_r²SCAN": {"bader_charge_without_and_with_the_hole_e": [0.69, -0.04], "correction_for_the_hole's_images_already_included_eV": 0.0}}], "agreement_of_the_functionals": {"shifts_whose_sign_they_agree_on": 6, "shifts_whose_sign_they_disagree_on": 0, "their_mean_span": "0.17 eV, or 19% of the shifts' mean size"}, "clean_face's_top_atoms'_binding_energies_in_r²SCAN_eV": ["Si bonded to 4 Ni and Si, 0.0 Å deep: 98.99", "Si bonded to 5 Ni, 0.0 Å deep: 99.49", "Si bonded to 6 Ni and Si, 1.7 Å deep: 99.35"], "structure": {"about": "In Å, with z along the outward normal. The atoms with lines are numbered, and the rest of the species and the slab's nearest atoms follow.", "cell_ang": [[10.179, 0.0, 0.0], [0.0, 11.095, 0.0], [0.0, 0.0, 23.0]], "atoms": ["Si1 0.00 0.00 0.00", "N2 0.97 1.09 -1.16", "C3 0.61 2.50 -0.85", "C4 -1.78 0.01 -0.51", "Si5 0.62 0.61 -3.09", "C 0.77 -1.69 0.08", "H 1.72 -1.68 0.62", "H 0.08 -2.34 0.62", "H 0.93 -2.13 -0.91", "C 0.12 0.79 1.69", "H -0.30 0.07 2.40", "H -0.46 1.71 1.78", "H 1.14 0.99 2.02", "H -2.15 1.00 -0.80", "H -2.38 -0.33 0.34", "H -2.02 -0.68 -1.34", "C 2.42 0.90 -0.85", "H -0.47 2.64 -0.93", "H 1.09 3.17 -1.57", "H 0.95 2.75 0.16", "H 2.60 1.06 0.22", "H 3.01 1.63 -1.42", "H 2.73 -0.10 -1.14", "Ni -1.08 -0.86 -3.25", "Ni -0.96 1.67 -4.54", "Ni 1.46 4.76 -3.31", "Ni 1.49 -1.59 -3.39", "Ni 1.56 2.26 -4.60", "Si 2.49 0.07 -4.67", "Ni 4.01 -0.84 -3.30", "Si 3.19 3.39 -3.36", "Ni -3.58 -1.61 -3.37", "Si -1.95 3.33 -3.19", "Si 0.76 6.98 -3.30", "Si -1.79 -3.10 -3.30", "Si -0.10 -1.83 -4.96", "Si 5.71 0.59 -3.26", "Si 0.65 1.15 -6.44", "Si -0.07 3.88 -4.70", "Ni 4.13 1.67 -4.66", "Si -2.56 0.02 -4.70", "Si 3.30 -3.06 -3.30"]}, "run_times": ["the ground state of a slab in VASP, in PBEsol and then RPBE and then r²SCAN (102 atoms): 1,378 s on 16 vCPUs (AMD EPYC).", "a core hole of a slab in VASP, in PBEsol and then RPBE and then r²SCAN, 5 runs (102 atoms): 1,508 to 2,266 s each on 16 vCPUs (AMD EPYC)."]}